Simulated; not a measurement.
{"formula": "Ba3CaGe2O8", "space_group": "P-3m1", "property": "electronic permittivity and Born charges", "method": {"name": "HSE06 perturbation theory, with the ions held, on the structure from r²SCAN", "program": "dft", "known_error": "In our tests of HSE06 on 19 crystals without moments, the electronic permittivity was typically 2% from the measured one, and at worst 35% too low."}, "notes": ["The indices and the reflectance, at normal incidence, hold well below the gap and above the vibrations, and the polarisability is by Clausius and Mossotti's relation. A single permittivity is a mean over directions, and the single index and the reflectance follow from the mean electronic permittivity. The principal indices are listed lowest first, and the birefringence is their spread.", "Tensors have x along a and y in the plane of a and b, and a Born tensor is that of the atom at its site's listed position, with a row for each direction of the field. An element's sites are numbered in the structure's order.", "The remaining notes are on the crystal's structure and ground state.", "The gap in r²SCAN is typically 20 to 30% too narrow, by our tests."], "caution": "Some of these results are doubtful; see the notes after them.", "values": {"electronic_permittivity": 3.28, "refractive_index": 1.81, "principal_refractive_indices": [1.789, 1.789, 1.859], "birefringence": 0.07, "reflectance_below_the_gap": 0.083, "electronic_polarisability_Å3_per_formula_unit": 23.3, "electronic_permittivity_tensor": [[3.2, 0, 0], [0, 3.2, 0], [0, 0, 3.46]], "born_charges_e": [{"site": "Ba1", "mean": 2.7, "tensor": [[2.62, 0, 0], [0, 2.62, 0], [0, 0, 2.85]]}, {"site": "Ba2", "mean": 2.72, "tensor": [[2.53, 0, 0], [0, 2.53, 0], [0, 0, 3.12]]}, {"site": "Ca", "mean": 2.63, "tensor": [[2.58, 0, 0], [0, 2.58, 0], [0, 0, 2.71]]}, {"site": "Ge", "mean": 3.06, "tensor": [[2.96, 0, 0], [0, 2.96, 0], [0, 0, 3.28]]}, {"site": "O1", "mean": -2.03, "tensor": [[-1.5, 0, 0], [0, -1.5, 0], [0, 0, -3.11]]}, {"site": "O2", "mean": -2.14, "tensor": [[-2.36, 0.28, -0.28], [0.28, -2.04, 0.16], [-0.23, 0.13, -2.02]]}]}, "structure": {"cell": {"a": 5.895, "c": 7.492}, "sites": [["Ba", "1a", 0, 0, 0], ["Ba", "2d", "1/3", "2/3", 0.3403], ["Ca", "1b", 0, 0, 0.5], ["Ge", "2d", "1/3", "2/3", 0.7861], ["O", "2d", "1/3", "2/3", 0.0158], ["O", "6i", 0.1744, 0.8256, 0.692]], "relaxed_in": "r²SCAN", "starting_structure": "a calculated one from the Alexandria database"}, "ground_state": {"method": "r²SCAN", "program": "dft", "energy_above_hull_meV_per_atom": 0, "magnetic_order": "none"}, "notes_on_the_results": {"notes": ["The structure's stability wasn't tested in HSE06. In r²SCAN a vibration at Γ is imaginary, at 55i cm⁻¹."]}, "run_times": {"this_property": ["HSE06 single point (14 atoms, 18 k-points): 8 s on 16 vCPUs (AMD EPYC).", "HSE06 DFPT permittivity and Born charges with their ground state (14 atoms, 18 k-points, further k-points of its own for the field's response): 46 s on 16 vCPUs (AMD EPYC).", "Together these used 14 vCPU-minutes."]}}